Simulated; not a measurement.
{"formula": "YAsO3", "space_group": "P2_1/m", "property": "relaxed structure and formation energy", "method": {"name": "r²SCAN", "program": "dft", "known_error": "On oxides and halides in our tests, it missed measured formation enthalpies by 0.07 eV per atom and volumes by 1% on average. Its competing phases and elements may have used any of our builds. Put on one zero, their energies agreed within 0.13 meV per atom in nine of ten, but about one magnetic run in fifty ended in another state."}, "notes": ["A learned potential took the relaxation's first steps, and DFT finished it. No distortion of lower symmetry was looked for, except any that an order of spins or orbitals brings, so the crystal may be unstable against one.", "The hull is built from a list of measured and predicted phases of these elements, in the same method. Most of those were relaxed by a learned potential and then loosely by DFT, which in a few left the potential's cell as it was.", "In our tests the cohesive energies of 22 transition metals missed by 0.4 eV per atom on average, and a compound carries its elements' errors in proportion.", "A label such as O1 counts that element's sites, in the structure's order.", "The formation energy is relative to hcp Y (ferromagnetic in r²SCAN, unlike the real metal; the moments lower that metal by about 40 meV per Y atom), black As (not its usual form) and O₂ molecules.", "The gap in r²SCAN is typically 20 to 30% too narrow, by our tests."], "caution": "Some of these results are doubtful; see the notes after them.", "structure": {"cell": {"a": 4.275, "b": 5.182, "c": 5.86, "beta": 104.65}, "sites": [["Y", "2e", 0.1555, 0.25, 0.3032], ["As", "2e", 0.4148, 0.25, 0.861], ["O", "2e", 0.8343, 0.25, 0.8896], ["O", "4f", 0.2989, 0.5003, 0.652]], "relaxed_in": "r²SCAN", "before_relaxation": {"source": "a guess, made by putting other elements into another crystal's structure, and relaxing or resizing it with learned potentials", "space_group": "P2_1/m", "cell": {"a": 4.263, "b": 5.171, "c": 5.88, "beta": 105}, "sites": [["Y", "2e", 0.1585, 0.25, 0.3016], ["As", "2e", 0.4165, 0.25, 0.8604], ["O", "2e", 0.8386, 0.25, 0.8889], ["O", "4f", 0.3003, 0.5013, 0.6506]]}}, "values": {"formation_energy_eV_per_atom": -2.574, "energy_above_hull_meV_per_atom": 88, "cohesive_energy_eV_per_atom": 5.68, "band_gap_eV": 3.05, "gap_is_direct": false, "least_direct_gap_eV": 3.12, "density_g_per_cm3": 5.6, "volume_Å3_per_atom": 12.56, "magnetic_order": "none", "dimensions_of_bonding": 3, "is_polar": false, "nearest_neighbours_Å": {"As–O": 1.76, "Y–O": 2.37}, "neighbours": {"Y": "9 O at 2.37 to 2.83 Å and 1 As at 3.07 Å [1 more As at 3.18 Å]", "As": "3 O (1 at 1.76 and 2 at 1.77 Å) and 1 Y at 3.07 Å", "O1": "1 As at 1.76 Å and 3 Y (1 at 2.46 and 2 at 2.83 Å)", "O2": "1 As at 1.77 Å and 3 Y (1 at 2.37, 1 at 2.40 and 1 at 2.62 Å)"}, "shortest_distances_of_other_pairs_Å": {"Y–Y": 3.92}, "lowest_mixture_of_other_formulas": [{"formula": "YAsO4", "space_group": "I4_1/amd", "share_of_atoms": 0.72, "formation_energy_eV_per_atom": -2.621, "structure_is_from": "the Materials Project"}, {"formula": "Y2O3", "space_group": "Ia-3", "share_of_atoms": 0.2, "formation_energy_eV_per_atom": -3.871, "structure_is_from": "the Materials Project"}, {"formula": "As", "share_of_atoms": 0.08}], "energy_above_that_mixture_meV_per_atom": 88}, "notes_on_the_results": {"notes": ["In a separate calculation of its elastic constants at 0 K, a strain lowered the structure's energy, so it came out mechanically unstable. These values are for it undistorted.", "Through its 9 O, Y shares edges with 8 Y and 3 As, and corners with 2 Y and 3 As. Through its 3 O, As shares edges with 3 Y, and corners with 3 Y.", "Another structure of this formula, one from Alexandria in space group R3m, lies 10 meV per atom below the crystal. That structure has a formation energy of −2.584 eV per atom and 17.4 Å³ per atom, and is listed with 5 atoms in its primitive cell. On its own mesh of k-points, that structure's gap is 4.8 eV in r²SCAN.", "The relaxed crystal is itself among the listed phases, one built by analogy with a form of LaAsO₃.", "No moments survive from a start with parallel spins.", "The band gap is indirect, from a point near k = (0.5, 0.26, 0) to a point near k = (0.5, 0.24, −0.5). The least direct gap lies at a point near k = (0.5, 0.24, −0.5). Here k is in the reciprocal axes of the conventional cell."]}, "run_times": {"relaxation_and_ground_state": ["The learned potential PET-MAD, first guess at the structure, which DFT may not use (10 atoms): 15 s on 4 vCPUs (AMD EPYC).", "r²SCAN single point, 2 runs (10 atoms): 5 s (72 k-points, spin-polarised) and 18 s (300 k-points) on 4 vCPUs.", "r²SCAN relaxation (10 atoms, 72 k-points, 7 steps): 17 s on 4 vCPUs (Intel Xeon).", "r²SCAN single point with band energies, 4 runs (10 atoms, 72 k-points): from 8 s (bands at 17 k-points) to 13 s (bands at 162 k-points) on 4 vCPUs (Intel Xeon), summing to 40 s.", "Together these used 6.3 vCPU-minutes."]}}